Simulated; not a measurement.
{"formula": "RbKHg2BiSb", "space_group": "P3m1", "property": "relaxed structure and formation energy", "method": {"name": "r²SCAN+rVV10", "program": "our DFT code"}, "notes": ["A learned potential took the relaxation's first steps, and DFT finished it. No distortion of lower symmetry was looked for, except any that an order of spins or orbitals brings, so the crystal may be unstable against one.", "The hull is built from a list of measured and predicted phases of these elements, in the same method. Most of those were relaxed by a learned potential and then loosely by DFT, which in a few left the potential's cell as it was.", "A label such as Hg1 counts that element's sites, in the structure's order.", "Our list of phases has no other structure of this formula, so none was compared."], "caution": "Some of these results are doubtful; see the notes after them.", "structure": {"cell": {"a": 4.896, "c": 10.301}, "sites": [["Rb", "1a", 0, 0, 0], ["K", "1a", 0, 0, 0.4917], ["Hg", "1b", "1/3", "2/3", 0.2594], ["Hg", "1c", "2/3", "1/3", 0.7109], ["Bi", "1b", "1/3", "2/3", 0.7473], ["Sb", "1c", "2/3", "1/3", 0.255]], "relaxed_in": "r²SCAN+rVV10", "before_relaxation": {"source": "a calculated one from the Open Quantum Materials Database", "space_group": "P3m1", "cell": {"a": 4.99, "c": 10.788}, "sites": [["Rb", "1a", 0, 0, 0], ["K", "1a", 0, 0, 0.4906], ["Hg", "1b", "1/3", "2/3", 0.271], ["Hg", "1c", "2/3", "1/3", 0.7067], ["Bi", "1b", "1/3", "2/3", 0.7409], ["Sb", "1c", "2/3", "1/3", 0.255]]}}, "values": {"formation_energy_eV_per_atom": -0.408, "energy_above_hull_meV_per_atom": 4, "cohesive_energy_eV_per_atom": 1.84, "band_gap_eV": 0.0, "states_at_fermi_level_per_eV_per_atom": 0.06, "unenhanced_sommerfeld_coefficient_mJ_per_K2_per_mol_of_atoms": 0.14, "density_g_per_cm3": 6.65, "volume_Å3_per_atom": 35.64, "magnetic_order": "none", "formation_energy_with_spin_orbit_eV_per_atom": -0.435, "band_gap_with_spin_orbit_eV": 0.0, "states_at_fermi_level_with_spin_orbit_per_eV_per_atom": null, "dimensions_of_bonding": 3, "is_polar": true, "nearest_neighbours_Å": {"Hg–Sb": 2.83, "Hg–Bi": 2.85, "K–Hg": 3.62, "Rb–Bi": 3.84}, "neighbours": {"Rb": "3 Bi at 3.84 Å, 3 Sb at 3.86 Å and 6 Hg (3 at 3.89 and 3 at 4.11 Å)", "K": "6 Hg (3 at 3.62 and 3 at 3.70 Å), 3 Sb at 3.73 Å and 3 Bi at 3.86 Å", "Hg1": "3 Sb at 2.83 Å, 3 K at 3.70 Å and 3 Rb at 3.89 Å", "Hg2": "3 Bi at 2.85 Å, 3 K at 3.62 Å and 3 Rb at 4.11 Å", "Bi": "3 Hg at 2.85 Å, 3 Rb at 3.84 Å and 3 K at 3.86 Å", "Sb": "3 Hg at 2.83 Å, 3 K at 3.73 Å and 3 Rb at 3.86 Å"}, "lowest_mixture_of_other_formulas": [{"formula": "KHgBi", "space_group": "Pnma", "share_of_atoms": 0.5, "formation_energy_eV_per_atom": -0.37, "structure_is_from": "our own calculations"}, {"formula": "RbHgSb", "space_group": "P6_3/mmc", "share_of_atoms": 0.5, "formation_energy_eV_per_atom": -0.456, "structure_is_by_analogy": true}], "energy_above_that_mixture_meV_per_atom": 4}, "notes_on_the_results": {"notes": ["The values with spin–orbit coupling rest on a further run, with no atom moved. All the others leave it out. In our tests on six compounds, our DFT code and VASP differed by 0.01 eV per atom on average in the coupling's effect on the formation energy. Its states at the Fermi level have no value with spin–orbit coupling, since the further runs, on their own k-points, don't agree well enough with the ground state.", "The states at the Fermi level are averaged over about 0.1 eV. Its bands overlap so little that this average may be what gives it most of them, so they and the Sommerfeld coefficient are only rough.", "The formation energy is relative to bcc Rb, bcc K, solid Hg, rhombohedral Bi and rhombohedral Sb.", "No moments survive from a start with parallel spins.", "Any gap is under 0.05 eV, as the valence and conduction bands touch or nearly do.", "With spin–orbit coupling it has no gap, as the valence and conduction bands overlap by at least 0.07 eV. Without it there is none, as they touch.", "Its bands, in r²SCAN+rVV10, touch or overlap only slightly, and that functional can close a real gap."], "on_the_method": {"known_error": "On compounds with a large volume per atom in our tests, it missed measured formation enthalpies by 0.06 eV per atom and volumes by 1.7% on average. Its competing phases and elements may have used any of our builds. Put on one zero, their energies agreed within 0.13 meV per atom in nine of ten, but about one magnetic run in fifty ended in another state."}}, "run_times": {"relaxation_and_ground_state": ["The learned potential PET-MAD, first guess at the structure, which DFT may not use (6 atoms): 15 s on 4 vCPUs (AMD EPYC).", "Our DFT code, r²SCAN+rVV10 single point, 4 runs (6 atoms): from 5 s (75 k-points, light settings) to 26 s (256 k-points) on 4 vCPUs (Intel Xeon), summing to 66 s.", "Our DFT code, r²SCAN+rVV10 relaxation (6 atoms, 108 k-points, 7 steps): 31 s on 4 vCPUs (Intel Xeon).", "Our DFT code, r²SCAN+rVV10 relaxation (6 atoms, 243 k-points, 6 steps): 16 s on 16 vCPUs (Intel Xeon).", "Our DFT code, r²SCAN+rVV10 single point with band energies, 4 runs (6 atoms, 144 k-points): from 18 s (bands at 24 k-points) to 38 s (bands at 71 k-points) on 4 vCPUs (Intel Xeon), summing to 1.7 min.", "Our DFT code, r²SCAN+rVV10 single point with band energies (6 atoms, 144 k-points, bands at 418 k-points): 28 s on 16 vCPUs (Intel Xeon).", "Our DFT code, r²SCAN+rVV10 single point with density of states (6 atoms, 108 k-points, 864-point k-mesh for the density of states): 56 s on 4 vCPUs (Intel Xeon).", "Our DFT code, r²SCAN+rVV10+SOC single point with density of states (6 atoms, 108 k-points, 864-point k-mesh for the density of states): 33 s on 16 vCPUs (AMD EPYC).", "Our DFT code, r²SCAN+rVV10+SOC single point with band energies (6 atoms, 108 k-points, bands at 11 k-points): 12 s on 16 vCPUs (Intel Xeon).", "Together these used 42 vCPU-minutes."]}}